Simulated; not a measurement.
{"formula": "Rb4RhSCl12", "space_group": "P4/mmm", "property": "magnetic moments under pressure", "method": {"name": "r²SCAN+rVV10, from cells of slightly less and more volume with the shape and atoms relaxed, at 0 K", "program": "dft", "known_error": "In our tests of r²SCAN on three strongly magnetic metals, the net moment's fall with pressure was within 12% of the measured one in two of them, but three times too small in YFe₂, and in 29 crystals whose d ln m/d ln V was 1 or more, another meta-GGA found no magnetic order in half, and typically differed by a factor of two in the rest."}, "notes": ["The remaining notes are on the crystal's structure and ground state.", "Without a U, r²SCAN+rVV10 can turn an insulating oxide or halide with moments into a metal.", "r²SCAN+rVV10 can give a metal moments that are too large, or that the real one lacks, and can choose the wrong order."], "caution": "The crystal's structure or ground state is in some doubt; see the notes after the results.", "values": {"log_moment_slope_with_log_volume": 0.67, "hydrostatic_bulk_modulus_GPa": 19.4}, "structure": {"cell": {"a": 6.85, "c": 9.985}, "sites": [["Rb", "4i", 0, 0.5, 0.2516], ["Rh", "1a", 0, 0, 0], ["S", "1d", 0.5, 0.5, 0.5], ["Cl", "2g", 0, 0, 0.2356], ["Cl", "2h", 0.5, 0.5, 0.2668], ["Cl", "4j", 0.2391, 0.2391, 0], ["Cl", "4k", 0.2605, 0.2605, 0.5]], "relaxed_in": "r²SCAN+rVV10", "starting_structure": "a guess, made by putting other elements into another crystal's structure, and relaxing or resizing it with learned potentials"}, "ground_state": {"method": "r²SCAN+rVV10", "program": "dft", "energy_above_hull_meV_per_atom": 1, "magnetic_order": "antiferromagnetic"}, "notes_on_the_results": {"notes": ["With 2% less and more volume (steps of 0.02 in ln V), and the shape and atoms relaxed, in the same magnetic order, the pressure changes by +0.41 and −0.36 GPa, which is a bulk modulus of 19.4 GPa. Each 1% of volume changes a by 0.33% and c by 0.34%.", "The integral of the spin density's size, which is 0.06 μB per atom, changes by −1.59% when squeezed and by +1.09% when stretched, so d ln m/d ln V is 0.67.", "The remaining notes are on the crystal's structure and ground state.", "The Rh ions lie on a symmetry axis and, by a rough count from the net moment, may have their d level partly filled. Uniform strains that split it led to no clearly lower state, but no run started from a Jahn–Teller distortion that alternates from ion to ion. So r²SCAN+rVV10 could have missed a gap that needs such a distortion, or an order of the orbitals or charges.", "The ground state's Fermi level lies about 0.1 eV below a gap of about 1.5 eV, with 2 holes between them for every 36 atoms.", "The ground state leaves out spin–orbit coupling, which is strong on Rh, and can change or remove the moments, and with them the order and any gap."]}, "run_times": {"this_property": ["r²SCAN+rVV10 relaxation in a fixed cell, 7 runs (36 atoms, 5×5×5 k-mesh, spin-polarised): from 77 s (1 step) to 2.7 min (4 steps) on 16 vCPUs (Intel Xeon), summing to 14 min."]}}